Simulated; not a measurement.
{"formula": "GdHCl", "space_group": "R-3m", "property": "band gap", "method": {"name": "HSE06, without phonons or spin–orbit coupling", "program": "dft", "known_error": "In our tests HSE06 left no gap in two magnets that are measured to have one of about 1 eV or more."}, "notes": ["The calculation keeps the crystal's symmetry, so it could miss a gap that needs orbitals or charges to order, or atoms to pair.", "The remaining notes are on the crystal's structure and ground state.", "Without a U, r²SCAN+rVV10 can turn an insulating oxide or halide with moments into a metal."], "caution": "The crystal's structure or ground state is in some doubt; see the notes after the results.", "structure": {"cell": {"a": 3.802, "c": 27.379}, "sites": [["Gd", "6c", 0, 0, 0.1157], ["H", "6c", 0, 0, 0.1972], ["Cl", "6c", 0, 0, 0.3869]], "relaxed_in": "r²SCAN+rVV10", "starting_structure": "a calculated one from the Open Quantum Materials Database"}, "values": {"band_gap_eV": 0.0}, "ground_state": {"method": "r²SCAN+rVV10", "program": "dft", "energy_above_hull_meV_per_atom": 0, "band_gap_eV": 0.0, "magnetic_order": "antiferromagnetic"}, "notes_on_the_results": {"notes": ["The valence and conduction bands overlap, by at least 0.27 eV.", "The remaining notes are on the crystal's structure and ground state.", "r²SCAN+rVV10 can choose the wrong magnetic order in a metal."]}, "run_times": {"this_property": ["HSE06 single point with band energies, 2 runs (6 atoms, 144 k-points, bands at 5 k-points, spin-polarised): 37 to 65 s each on 16 vCPUs (Intel Xeon).", "PBEsol+U single point, 2 runs (6 atoms, 25 k-points, spin-polarised): 5 s each on 4 vCPUs (Intel Xeon).", "PBEsol+U search for the lowest filling of the orbitals (6 atoms, 25 k-points, spin-polarised, light settings): 7 s on 4 vCPUs (Intel Xeon).", "Together these used 28 vCPU-minutes."]}}